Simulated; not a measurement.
{"formula": "Zr2NiAl8", "space_group": "P4/mmm", "property": "relaxed structure and formation energy", "method": {"name": "r²SCAN", "program": "dft", "known_error": "On alloys and other crystals with few anions or none in our tests, it missed measured formation enthalpies by 0.05 eV per atom and volumes by 1.5% on average. Its competing phases and elements may have used one too. Put on one zero, their energies agreed within 0.13 meV per atom in nine of ten, but about one magnetic run in fifty ended in another state."}, "notes": ["A learned potential took the relaxation's first steps, and DFT finished it. No distortion of lower symmetry was looked for, except any that an order of spins or orbitals brings, so the crystal may be unstable against one.", "The hull is built from a list of measured and predicted phases of these elements, in the same method. Most of those were relaxed by a learned potential and then loosely by DFT, which in a few left the potential's cell as it was.", "In our tests the cohesive energies of 22 transition metals missed by 0.4 eV per atom on average, and a compound carries its elements' errors in proportion.", "The states at the Fermi level are averaged over about 0.1 eV.", "A label such as Al1 counts that element's sites, in the structure's order.", "The formation energy is relative to ω-Zr (lower in r²SCAN than its usual form), ferromagnetic fcc Ni and fcc Al.", "Our list of phases has no other structure of this formula, so none was compared."], "structure": {"cell": {"a": 4.097, "c": 10.778}, "sites": [["Zr", "2g", 0, 0, 0.3142], ["Ni", "1a", 0, 0, 0], ["Al", "2e", 0, 0.5, 0.5], ["Al", "2h", 0.5, 0.5, 0.3063], ["Al", "4i", 0, 0.5, 0.1219]], "relaxed_in": "r²SCAN", "before_relaxation": {"source": "a calculated one from the Alexandria database", "space_group": "P4/mmm", "cell": {"a": 4.128, "c": 10.792}, "sites": [["Zr", "2g", 0, 0, 0.3151], ["Ni", "1a", 0, 0, 0], ["Al", "2e", 0, 0.5, 0.5], ["Al", "2h", 0.5, 0.5, 0.3064], ["Al", "4i", 0, 0.5, 0.1224]]}}, "values": {"formation_energy_eV_per_atom": -0.51, "energy_above_hull_meV_per_atom": 19, "cohesive_energy_eV_per_atom": 4.58, "band_gap_eV": 0.0, "states_at_fermi_level_per_eV_per_atom": 0.38, "unenhanced_sommerfeld_coefficient_mJ_per_K2_per_mol_of_atoms": 0.9, "density_g_per_cm3": 4.2, "volume_Å3_per_atom": 16.44, "magnetic_order": "none", "dimensions_of_bonding": 3, "is_polar": false, "nearest_neighbours_Å": {"Ni–Al": 2.43, "Al–Al": 2.63, "Zr–Al": 2.86}, "neighbours": {"Zr": "12 Al (4 at 2.86, 4 at 2.90 and 4 at 2.91 Å) [cuboctahedron]", "Ni": "8 Al at 2.43 Å [cube]", "Al1": "4 Zr at 2.86 Å and 8 Al (4 at 2.90 and 4 at 2.92 Å) [cuboctahedron]", "Al2": "8 Al (4 at 2.85 and 4 at 2.92 Å) and 4 Zr at 2.90 Å [cuboctahedron]", "Al3": "2 Ni at 2.43 Å, 7 Al (1 at 2.63, 2 at 2.85 and 4 at 2.90 Å) and 2 Zr at 2.91 Å"}, "shortest_distances_of_other_pairs_Å": {"Zr–Ni": 3.39}, "lowest_mixture_of_other_formulas": [{"formula": "ZrAl3", "space_group": "I4/mmm", "share_of_atoms": 0.727, "formation_energy_eV_per_atom": -0.525, "structure_is_from": "the Materials Project"}, {"formula": "Ni2Al3", "space_group": "P-3m1", "share_of_atoms": 0.151, "formation_energy_eV_per_atom": -0.64, "structure_is_from": "the Materials Project"}, {"formula": "NiAl3", "space_group": "Pnma", "share_of_atoms": 0.121, "formation_energy_eV_per_atom": -0.412, "structure_is_from": "the Materials Project"}], "energy_above_that_mixture_meV_per_atom": 19}, "notes_on_the_results": {"notes": ["The relaxed crystal is itself among the listed phases, one from Alexandria.", "No lower state came from starting with parallel or opposed spins."]}, "run_times": {"relaxation_and_ground_state": ["The learned potential PET-OMat, first guess at the structure, which DFT may not use (11 atoms): 10 s on 4 vCPUs (AMD EPYC).", "r²SCAN single point, 8 runs (11 atoms): from 7 s (200 k-points, light settings) to 21 s (196 k-points, spin-polarised, light settings) on 4 vCPUs (AMD EPYC), summing to 1.7 min.", "r²SCAN single point, 4 runs (22 atoms, spin-polarised, light settings): from 8 s (98 k-points) to 14 s (108 k-points) on 16 vCPUs (AMD EPYC), summing to 44 s.", "r²SCAN relaxation, 2 runs (11 atoms, 5 steps): 8 s (200 k-points) and 10 s (486 k-points) on 16 vCPUs (AMD EPYC).", "r²SCAN single point with band energies (11 atoms, 256 k-points, bands at 126 k-points): 7 s on 16 vCPUs (AMD EPYC).", "Together these used 26 vCPU-minutes."]}}